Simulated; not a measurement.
{"formula": "BaPd2GaAl2", "space_group": "Cmcm", "property": "plasma frequency and Fermi velocity", "method": {"name": "r²SCAN", "program": "The DFT code and BoltzTraP2 26.3.1", "known_error": "In our tests on 28 metals, its plasma frequencies missed the measured ones by 13% in the median and were mostly too high, most of all in the magnets Fe and FeSn, at 1.7 and 2.6 times the measured."}, "notes": ["BoltzTraP2 interpolated the bands from 963 irreducible k-points. The sums over the Fermi surface are at 300 K, without spin–orbit coupling. The plasma frequency is Drude's, unscreened. All electrons are taken to have one mean free path λ, which isn't calculated. Correlations that make electrons heavier are left out."], "structure": {"cell": {"a": 10.973, "b": 7.974, "c": 5.545}, "sites": [["Ba", "4c", 0, 0.1541, 0.25], ["Pd", "8e", 0.3031, 0, 0], ["Ga", "4c", 0, 0.5878, 0.25], ["Al", "8g", 0.2017, 0.7747, 0.25]], "relaxed_in": "r²SCAN", "starting_structure": "a calculated one from the Open Quantum Materials Database"}, "values": {"plasma_frequency_eV": 3.37, "rms_fermi_velocity_1e5_m_per_s": 4.43, "resistivity_times_mean_free_path_1e-16_ohm_m2": 21.1, "lowest_plasma_frequency_eV": 3.1, "highest_plasma_frequency_eV": 3.59, "resistivity_times_mean_free_path_along_best_axis_1e-16_ohm_m2": 15.7, "resistivity_times_mean_free_path_along_worst_axis_1e-16_ohm_m2": 26.5}, "ground_state": {"method": "r²SCAN", "program": "dft", "energy_above_hull_meV_per_atom": 66, "magnetic_order": "none"}, "notes_on_the_results": {"notes": ["The plasma frequency is 3.59 eV along c, 3.40 along a and 3.10 along b, with a root mean square of 3.37. On their own k-mesh, these sums have 0.45 states per eV and atom at the Fermi level.", "The resistivity times λ is 15.7 × 10⁻¹⁶ Ω m² along c, 24.6 along b and 26.5 along a, with a harmonic mean of 21.1."]}, "run_times": {"this_property": ["r²SCAN single point with band energies, 7 runs (12 atoms, 192 k-points): from 10 s (bands at 58 k-points) to 29 s (bands at 963 k-points) on 16 vCPUs (AMD EPYC), summing to 2.4 min.", "BoltzTraP2, band interpolation and Boltzmann transport, 4 runs (12 atoms, 5 bands): from 4 s (58 irreducible k-points) to 10 s (963 irreducible k-points) on 4 vCPUs (AMD EPYC), summing to 24 s.", "Together these used 40 vCPU-minutes."]}}